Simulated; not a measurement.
{"material": "amorphous SiO₂/largely crystalline HfO₂ with an oxide layer of Tm, at 3.6×10¹⁴ cations/cm²", "family": "thinner and thicker dipole layers between amorphous silica and largely crystalline hafnia", "design": {"dopant": "Tm", "codopant": null, "share": 50, "cations": 4}, "added_cations_1e14_per_cm2": {"Tm": 3.63}, "method": "Learned potentials made this structure. NEP89 quenched the two films, and PET-MAD relaxed them, and then, with every mass set to 25 u, melted the middle of the stack at 5000 K, held it at 3200 K for 4.5 ps, cooled it to 1400 K in 9 ps and then to 100 K, and relaxed it. r²SCAN in our DFT code at 500 eV (PAW, Γ point, dipole correction) then relaxed it for up to 12 steps, towards 0.12 eV/Å. Atoms tagged 0 stayed where the potentials put them, and those tagged 2 moved as one body. The undoped stacks' and crystalline oxides' values were calculated beforehand in our DFT code, with the same PAW files. A threshold shift is the vacuum step of a blank, which is the same stack with a layer of HfO₂, less this stack's. The learned potential is poor for open 4f shells, so it melted Lu in place of Tm, and only the DFT relaxation tells the two apart. There Tm is trivalent, with its 4f electrons held in the core, so their levels are left out of the gap. The blank's layer has as many cations as this one. What HSE06 adds to the blank is taken from a blank with eight. No cell was tested for whether bonds still join the silica to the hafnia.", "check_against_measurements": "At this dose the method failed its check. With La, Al and Y, mean shifts from the blank were 0.165 V off, where predicting no shift gives 0.166, though the three came out in the measured order. From the stack with no layer, which wasn't the check's zero, they were 0.05 V off. The measured values were interpolated or scaled from other doses, and the other elements and quantities are unchecked at this one. No measured shift was compared for Tm.", "limits": "There is no silicon channel, gate metal or fixed charge, and the layer was put at the interface by hand. The potentials have no explicit long-range electrostatics. PET-MAD's energies favour large dipoles more than r²SCAN's do, so it probably exaggerates differences between layers. The slab's free faces can set its gap. The melt's height is fixed by an assumed volume for each oxide, which the added thickness mostly repeats.", "note": "This is one small glass. Its step scatters from glass to glass by 0.6 to 1.2 V, depending on the layer, so only the mean of many is a prediction. A state's shares are as our DFT code divides it among the atoms, and another division would give other shares.", "caution": "Some of these results are doubtful; see the notes after them.", "zero_of_the_shifts": "The blank only adds HfO₂ to HfO₂, which should shift nothing, yet its vacuum step lies 0.21 ± 0.05 V from that of the stack with no layer, for an unknown cause. So the zero of these shifts is unsure by about that much, and those from the blank were mostly more negative than the measured ones. This layer's mean shift is negative from the blank and positive from the stack with no layer, so the calculation doesn't show which way it moves a threshold.", "threshold_shift_of_all_cells_V": {"mean": -0.012, "standard_error": 0.068, "cells": 128, "mean_from_the_stack_with_no_layer": 0.201}, "r2SCAN": {"vacuum_step_hafnia_less_silica_eV": -1.206, "slab_gap_eV": 4.234, "highest_filled_state_shares": {"Si": 0.0, "O": 0.96, "Hf": 0.04, "Tm": 0.0}, "lowest_empty_state_shares": {"Si": 0.0, "O": 0.39, "Hf": 0.6, "Tm": 0.0}, "threshold_shift_V": -0.6, "largest_force_left_eV_per_angstrom": 0.159, "dopants": {"Tm": {"effective_coordination_number": 4.87, "oxygen_bond_angstrom": 2.201, "share_of_its_oxygens_on_Si": 0.83, "share_of_its_oxygens_on_Hf": 0.5}}, "Si_O_Si_bridges": 38, "oxygens_on_one_Si": 20, "O_O_bonds": 0}, "structure_from_the_learned_potentials": {"cell_angstrom": [10.5, 10.5, 28.0], "elements": "Si O O Si O O Si O O O O O O O O O O O Si Si O Si O O O O Si Si O O Si O O Si Si O Si O Si Si O O O O Si Si O O O O O O O Si Si O O O Si Si Si O O Si O O O Si O O O Si O Hf Hf O Hf O O O Hf O O Hf O O O O O O Hf Hf Hf O O O O Hf O Hf Hf O O Hf Hf O O Hf O Hf Hf O Hf O Hf O Hf O O O O O Hf O O Hf O O O Hf O O O O O O O O O O O Hf O Hf O Tm O O O O Tm Tm Tm O", "tags": "1101100101110010011011110110010001000101000001111001001000110110100010101112221221122122211212112222111212211222211211112211221211212112212211121111111111", "positions_angstrom": [[2.479, 3.309, 12.193], [3.544, 4.606, 11.834], [6.627, 9.704, 5.595], [3.189, 6.234, 11.725], [5.825, 8.22, 14.784], [6.718, 4.893, 7.789], [4.509, 2.993, 8.502], [5.86, 2.99, 9.416], [7.6, 8.615, 7.887], [8.033, 0.399, 13.058], [6.997, 8.713, 17.395], [1.827, 6.466, 12.575], [5.556, 5.339, 5.452], [1.045, 4.351, 6.112], [4.111, 9.944, 10.155], [8.348, 3.036, 8.452], [1.243, 9.675, 5.726], [3.324, 6.578, 10.127], [9.739, 7.764, 15.322], [0.204, 8.68, 6.502], [8.991, 8.108, 13.926], [5.482, 10.025, 11.041], [1.192, 3.811, 13.008], [9.351, 5.788, 11.933], [4.457, 6.346, 7.571], [6.566, 9.551, 10.004], [4.794, 8.355, 13.488], [7.862, 9.688, 6.672], [9.864, 2.401, 6.415], [10.042, 2.64, 10.763], [4.021, 10.445, 8.612], [7.293, 3.114, 6.004], [2.915, 6.08, 5.478], [0.803, 2.248, 9.874], [3.371, 5.82, 8.634], [4.822, 3.277, 6.922], [7.117, 3.914, 9.032], [9.051, 9.839, 9.751], [1.555, 5.878, 6.368], [6.79, 1.38, 12.825], [3.652, 4.265, 9.051], [3.831, 10.454, 5.491], [1.917, 5.953, 7.949], [3.85, 1.557, 8.701], [6.113, 4.17, 6.45], [10.192, 3.512, 15.752], [4.244, 7.012, 12.725], [0.515, 4.886, 15.587], [3.474, 2.348, 13.074], [1.891, 1.73, 6.344], [5.171, 9.845, 7.63], [2.13, 2.593, 10.791], [8.015, 0.734, 7.16], [0.844, 2.901, 6.849], [7.899, 6.068, 11.198], [9.223, 9.119, 5.994], [2.683, 10.059, 7.776], [0.941, 3.118, 8.462], [0.16, 9.666, 9.57], [7.857, 8.808, 9.475], [2.395, 0.167, 6.289], [6.722, 6.018, 12.266], [5.644, 9.065, 12.322], [8.362, 2.306, 6.981], [0.622, 8.74, 10.802], [4.749, 7.971, 5.572], [0.517, 7.113, 6.111], [4.431, 6.442, 5.957], [8.092, 7.42, 10.307], [0.293, 8.938, 8.109], [0.81, 0.655, 9.526], [5.069, 9.499, 6.031], [0.824, 7.621, 14.818], [3.748, 1.071, 14.532], [8.822, 9.243, 18.054], [3.67, 9.242, 20.729], [4.788, 7.493, 21.018], [6.153, 0.49, 22.49], [4.068, 3.973, 18.873], [3.669, 5.747, 20.729], [4.786, 0.492, 21.015], [3.984, 4.818, 14.39], [5.759, 1.009, 11.598], [7.451, 9.236, 22.118], [3.67, 2.244, 20.727], [3.669, 9.439, 13.956], [8.921, 5.739, 20.73], [6.197, 2.236, 20.532], [8.595, 0.486, 22.54], [7.89, 0.757, 16.3], [2.19, 9.06, 15.657], [2.203, 9.24, 22.122], [3.268, 5.807, 18.367], [3.346, 3.994, 22.542], [1.989, 0.406, 15.056], [10.42, 3.928, 18.871], [8.595, 3.985, 22.539], [4.785, 3.995, 21.015], [8.6, 7.488, 22.546], [7.448, 2.235, 22.116], [7.538, 2.64, 15.988], [9.838, 0.456, 18.789], [8.939, 3.868, 16.806], [2.2, 2.242, 22.118], [4.857, 4.258, 16.16], [0.904, 3.993, 22.491], [8.922, 9.236, 20.729], [4.304, 2.083, 18.186], [3.959, 9.582, 16.765], [10.039, 7.488, 21.021], [10.035, 3.987, 21.016], [0.951, 9.231, 20.538], [7.45, 5.737, 22.118], [3.306, 7.283, 15.664], [2.996, 9.621, 18.628], [3.352, 7.495, 22.548], [5.247, 7.962, 16.793], [9.551, 7.534, 18.802], [6.401, 3.997, 14.909], [5.906, 1.121, 14.246], [6.199, 9.234, 20.534], [6.158, 7.488, 22.492], [2.266, 5.714, 14.933], [4.736, 0.328, 18.937], [6.154, 3.991, 22.49], [2.2, 5.743, 22.121], [9.288, 2.955, 14.528], [0.947, 2.236, 20.534], [3.945, 2.252, 16.175], [0.552, 2.021, 18.396], [6.198, 5.738, 20.533], [5.174, 5.975, 17.194], [0.948, 5.736, 20.536], [2.91, 4.775, 16.646], [1.425, 6.345, 17.936], [3.346, 0.494, 22.54], [8.92, 2.235, 20.726], [2.392, 1.186, 18.403], [0.909, 7.487, 22.497], [0.904, 0.492, 22.491], [7.191, 2.931, 12.565], [10.111, 5.748, 17.887], [6.059, 2.92, 17.328], [10.036, 0.487, 21.016], [4.04, 7.721, 18.7], [0.015, 7.558, 12.354], [9.519, 9.159, 16.174], [1.493, 9.134, 17.496], [9.222, 6.605, 16.277], [7.68, 4.767, 10.25], [5.625, 4.419, 12.942], [9.527, 3.605, 12.456], [7.633, 9.807, 14.781], [0.589, 2.396, 16.482]]}, "structure_after_r2SCAN": {"cell_angstrom": [10.5, 10.5, 28.0], "elements": "Si O O Si O O Si O O O O O O O O O O O Si Si O Si O O O O Si Si O O Si O O Si Si O Si O Si Si O O O O Si Si O O O O O O O Si Si O O O Si Si Si O O Si O O O Si O O O Si O Hf Hf O Hf O O O Hf O O Hf O O O O O O Hf Hf Hf O O O O Hf O Hf Hf O O Hf Hf O O Hf O Hf Hf O Hf O Hf O Hf O O O O O Hf O O Hf O O O Hf O O O O O O O O O O O Hf O Hf O Tm O O O O Tm Tm Tm O", "tags": "1101100101110010011011110110010001000101000001111001001000110110100010101112221221122122211212112222111212211222211211112211221211212112212211121111111111", "positions_angstrom": [[2.406, 3.415, 12.096], [3.376, 4.754, 11.709], [6.627, 9.704, 5.595], [3.022, 6.376, 11.626], [5.545, 8.368, 14.697], [6.718, 4.893, 7.789], [4.509, 2.993, 8.502], [5.858, 3.002, 9.422], [7.6, 8.615, 7.887], [7.887, 0.522, 12.904], [6.573, 8.971, 17.247], [1.645, 6.573, 12.464], [5.556, 5.339, 5.452], [1.045, 4.351, 6.112], [4.105, 9.906, 10.137], [8.348, 3.036, 8.452], [1.243, 9.675, 5.726], [3.266, 6.675, 10.046], [9.393, 7.86, 15.15], [0.204, 8.68, 6.502], [8.603, 8.139, 13.762], [5.463, 10.108, 11.013], [1.1, 3.894, 12.872], [9.172, 5.84, 11.968], [4.457, 6.346, 7.571], [6.61, 9.743, 9.994], [4.607, 8.521, 13.354], [7.862, 9.688, 6.672], [9.864, 2.401, 6.415], [10.01, 2.633, 10.709], [4.021, 10.445, 8.612], [7.293, 3.114, 6.004], [2.915, 6.08, 5.478], [0.788, 2.245, 9.851], [3.371, 5.82, 8.634], [4.822, 3.277, 6.922], [7.117, 3.914, 9.032], [9.074, 9.875, 9.734], [1.555, 5.878, 6.368], [6.67, 1.539, 12.722], [3.652, 4.265, 9.051], [3.831, 10.454, 5.491], [1.917, 5.953, 7.949], [3.85, 1.557, 8.701], [6.113, 4.17, 6.45], [9.856, 3.68, 15.518], [4.049, 7.22, 12.572], [0.109, 5.031, 15.059], [3.498, 2.573, 12.991], [1.891, 1.73, 6.344], [5.171, 9.845, 7.63], [2.117, 2.589, 10.75], [8.015, 0.734, 7.16], [0.844, 2.901, 6.849], [7.77, 6.127, 11.161], [9.223, 9.119, 5.994], [2.683, 10.059, 7.776], [0.941, 3.118, 8.462], [0.178, 9.691, 9.547], [7.843, 8.892, 9.468], [2.395, 0.167, 6.289], [6.475, 6.096, 12.07], [5.662, 9.166, 12.312], [8.362, 2.306, 6.981], [0.653, 8.793, 10.784], [4.749, 7.971, 5.572], [0.517, 7.113, 6.111], [4.431, 6.442, 5.957], [8.059, 7.52, 10.345], [0.293, 8.938, 8.109], [0.831, 0.666, 9.48], [5.069, 9.499, 6.031], [0.466, 7.819, 14.575], [3.542, 1.231, 14.435], [8.346, 9.79, 17.727], [3.117, 9.679, 20.498], [4.234, 7.931, 20.787], [5.599, 0.928, 22.26], [3.695, 4.364, 18.659], [3.115, 6.184, 20.499], [4.232, 0.93, 20.785], [3.744, 5.083, 14.235], [5.571, 1.11, 11.58], [6.898, 9.673, 21.888], [3.117, 2.682, 20.497], [3.502, 9.646, 13.731], [8.367, 6.177, 20.499], [5.643, 2.674, 20.301], [8.042, 0.924, 22.31], [7.616, 0.777, 16.329], [1.848, 9.292, 15.361], [1.649, 9.678, 21.892], [2.917, 6.16, 18.076], [2.793, 4.431, 22.311], [1.725, 0.644, 14.669], [9.918, 4.353, 18.692], [8.041, 4.422, 22.309], [4.231, 4.432, 20.785], [8.046, 7.925, 22.316], [6.894, 2.673, 21.886], [7.172, 2.676, 15.828], [9.391, 0.914, 18.569], [8.603, 3.835, 16.605], [1.646, 2.68, 21.887], [4.572, 4.528, 15.988], [0.35, 4.43, 22.261], [8.368, 9.673, 20.498], [3.89, 2.446, 18.012], [3.574, 9.94, 16.476], [9.486, 7.925, 20.79], [9.482, 4.425, 20.786], [0.397, 9.668, 20.308], [6.897, 6.174, 21.888], [2.923, 7.521, 15.497], [2.534, 10.027, 18.348], [2.798, 7.932, 22.318], [4.85, 8.272, 16.648], [9.157, 8.055, 18.618], [6.144, 4.171, 14.797], [5.872, 1.35, 14.222], [5.645, 9.671, 20.304], [5.605, 7.925, 22.261], [1.929, 5.864, 14.709], [4.277, 0.682, 18.702], [5.6, 4.428, 22.259], [1.646, 6.18, 21.891], [8.982, 2.941, 14.363], [0.393, 2.674, 20.303], [3.614, 2.512, 15.995], [0.089, 2.459, 18.184], [5.644, 6.175, 20.303], [4.8, 6.279, 17.002], [0.394, 6.174, 20.305], [2.558, 5.004, 16.436], [1.064, 6.671, 17.675], [2.792, 0.931, 22.31], [8.366, 2.672, 20.495], [1.932, 1.547, 18.238], [0.355, 7.924, 22.266], [0.351, 0.93, 22.26], [7.043, 3.076, 12.412], [9.736, 6.252, 17.945], [5.715, 3.11, 17.162], [9.482, 0.924, 20.786], [3.602, 8.112, 18.473], [-0.214, 7.659, 12.269], [9.118, 9.277, 15.93], [1.102, 9.481, 17.154], [8.967, 6.704, 16.156], [7.709, 4.813, 10.204], [5.399, 4.493, 12.822], [9.416, 3.656, 12.357], [7.353, 9.87, 14.562], [0.415, 2.739, 16.285]]}, "notes_on_the_results": {"known_limit": "Where our DFT code holds a lanthanide's 4f shell in the core, it uses pslibrary's PAW files with an added f projector. That projector was set by agreement with VASP, so a repeat in VASP isn't wholly independent. "}, "run_times": ["melt and quench of 2 cells with the learned potential PET-MAD, 64 runs (154 atoms): 1,906 to 5,126 s each on 4 vCPUs (AMD EPYC, Intel Xeon).", "r²SCAN relaxation in our DFT code, 128 runs (154 atoms): 114 to 823 s each on 16 vCPUs (AMD EPYC, Intel Xeon).", "HSE06 single point in our DFT code, 4 runs (154 atoms): 477 to 564 s each on 16 vCPUs (AMD EPYC)."]}